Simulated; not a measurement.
{"material": "amorphous SiO₂/largely crystalline HfO₂ with an oxide layer of 50% La and 50% Na, at 10.9×10¹⁴ cations/cm²", "family": "thinner and thicker dipole layers between amorphous silica and largely crystalline hafnia", "design": {"dopant": "Na", "codopant": "La", "share": 50, "cations": 12}, "added_cations_1e14_per_cm2": {"La": 5.44, "Na": 5.44}, "method": "Learned potentials made this structure. NEP89 quenched the two films, and PET-MAD relaxed them, and then, with every mass set to 25 u, melted the middle of the stack at 5000 K, held it at 3200 K for 4.5 ps, cooled it to 1400 K in 9 ps and then to 100 K, and relaxed it. r²SCAN at 500 eV (PAW, Γ point, dipole correction) then relaxed it for up to 12 steps, towards 0.12 eV/Å. Atoms tagged 0 stayed where the potentials put them, and those tagged 2 moved as one body. The undoped stacks' and crystalline oxides' values were calculated beforehand in the DFT code, with the same PAW files. A threshold shift is the vacuum step of a blank, which is the same stack with a layer of HfO₂, less this stack's. The blank's layer has as many cations as this one. What HSE06 adds to the blank is taken from a blank with eight. No cell was tested for whether bonds still join the silica to the hafnia.", "check_against_measurements": "At this dose the method failed its check. With La, Al and Y, mean shifts from the blank were 0.37 V off, where predicting no shift gives 0.29, though the three came out in the measured order. From the stack with no layer, which wasn't the check's zero, they were 0.20 V off. The measured values were interpolated or scaled from other doses, and the other elements and quantities are unchecked at this one. Measured with La alone, in other stacks: −55 mV for each 10¹⁴/cm² (Suarez-Segovia et al., IEEE Electron Device Letters), and −0.35 V from a cap of unknown dose (Sato et al., VLSI Symposium 2008). No measured shift was compared for Na.", "limits": "There is no silicon channel, gate metal or fixed charge, and the layer was put at the interface by hand. The potentials have no explicit long-range electrostatics. PET-MAD's energies favour large dipoles more than r²SCAN's do, so it probably exaggerates differences between layers. The slab's free faces can set its gap. The melt's height is fixed by an assumed volume for each oxide, which the added thickness mostly repeats.", "note": "This is one small glass. Its step scatters from glass to glass by 0.6 to 1.2 V, depending on the layer, so only the mean of many is a prediction. A state's shares are as the DFT code divides it among the atoms, and another division would give other shares.", "zero_of_the_shifts": "The blank only adds HfO₂ to HfO₂, which should shift nothing, yet its vacuum step lies 0.41 ± 0.05 V from that of the stack with no layer, for an unknown cause. So the zero of these shifts is unsure by about that much, and those from the blank were mostly more negative than the measured ones.", "threshold_shift_of_all_cells_V": {"mean": -1.613, "standard_error": 0.081, "cells": 126, "mean_from_the_stack_with_no_layer": -1.198}, "r2SCAN": {"vacuum_step_hafnia_less_silica_eV": -1.189, "slab_gap_eV": 3.42, "highest_filled_state_shares": {"Si": 0.05, "O": 0.94, "Hf": 0.0, "La": 0.0, "Na": 0.01}, "lowest_empty_state_shares": {"Si": 0.01, "O": 0.51, "Hf": 0.3, "La": 0.11, "Na": 0.08}, "threshold_shift_V": -0.956, "largest_force_left_eV_per_angstrom": 0.145, "dopants": {"La": {"effective_coordination_number": 5.52, "oxygen_bond_angstrom": 2.429, "share_of_its_oxygens_on_Si": 0.33, "share_of_its_oxygens_on_Hf": 0.79}, "Na": {"effective_coordination_number": 3.88, "oxygen_bond_angstrom": 2.376, "share_of_its_oxygens_on_Si": 0.62, "share_of_its_oxygens_on_Hf": 0.46}}, "Si_O_Si_bridges": 41, "oxygens_on_one_Si": 14, "O_O_bonds": 0}, "structure_from_the_learned_potentials": {"cell_angstrom": [10.5, 10.5, 30.0], "elements": "Si O O Si O O Si O O O O O O O O O O O Si Si O Si O O O O Si Si O O Si O O Si Si O Si O Si Si O O O O Si Si O O O O O O O Si Si O O O Si Si Si O O Si O O O Si O O O Si O Hf Hf O Hf O O O Hf O O Hf O O O O O O Hf Hf Hf O O O O Hf O Hf Hf O O Hf Hf O O Hf O Hf Hf O Hf O Hf O Hf O O O O O Hf O O Hf O O O Hf O O O O O O O O O O O Hf O Hf O O La La O O Na O O La La Na Na La O O La O Na Na O O Na O", "tags": "110110010111001001101111011001000100010100000111100100100011011010001010111222122112212221121211222211121221122221121111221122121121211221221112111111111111111111111111", "positions_angstrom": [[4.156, 8.252, 10.051], [3.661, 6.255, 10.088], [6.627, 9.704, 5.455], [9.431, 1.814, 11.923], [9.852, 2.191, 10.356], [6.718, 4.893, 7.648], [4.509, 2.993, 8.362], [5.94, 2.772, 9.08], [7.6, 8.615, 7.746], [2.944, 2.318, 14.12], [0.22, 3.707, 15.717], [7.416, 9.376, 10.419], [5.556, 5.339, 5.311], [1.045, 4.351, 5.972], [5.61, 7.772, 9.481], [8.348, 3.036, 8.312], [1.243, 9.675, 5.586], [7.403, 4.541, 10.293], [3.266, 6.472, 11.671], [0.204, 8.68, 6.362], [9.288, 2.787, 17.8], [0.988, 9.914, 12.152], [4.837, 0.515, 13.654], [0.309, 7.295, 9.832], [4.457, 6.346, 7.431], [2.262, 10.372, 13.062], [9.21, 3.599, 16.335], [7.862, 9.688, 6.531], [9.864, 2.401, 6.275], [10.03, 4.851, 9.668], [4.021, 10.445, 8.471], [7.293, 3.114, 5.863], [2.915, 6.08, 5.338], [0.341, 3.43, 9.818], [3.371, 5.82, 8.494], [4.822, 3.277, 6.782], [7.117, 3.914, 8.892], [1.186, 9.651, 10.552], [1.555, 5.878, 6.228], [9.534, 6.317, 10.099], [3.652, 4.265, 8.911], [3.831, 10.454, 5.351], [1.917, 5.953, 7.809], [3.85, 1.557, 8.561], [6.113, 4.17, 6.31], [3.29, 0.725, 14.088], [8.21, 6.968, 9.492], [1.667, 6.383, 11.924], [4.284, 9.908, 9.962], [1.891, 1.73, 6.204], [5.171, 9.845, 7.49], [1.493, 3.572, 10.924], [8.015, 0.734, 7.02], [0.844, 2.901, 6.708], [0.273, 6.913, 12.611], [9.223, 9.119, 5.853], [2.683, 10.059, 7.636], [0.941, 3.118, 8.322], [1.144, 8.554, 9.318], [7.199, 8.233, 9.306], [2.395, 0.167, 6.149], [3.864, 5.555, 12.839], [0.436, 8.513, 12.859], [8.362, 2.306, 6.841], [2.731, 8.144, 9.135], [4.749, 7.971, 5.432], [0.517, 7.113, 5.97], [4.431, 6.442, 5.817], [9.469, 6.452, 11.751], [0.293, 8.938, 7.969], [7.893, 1.325, 12.016], [5.069, 9.499, 5.89], [2.396, 5.637, 15.466], [8.999, 2.804, 19.776], [0.51, 0.075, 18.741], [3.791, 9.106, 22.869], [4.908, 7.358, 23.158], [6.274, 0.355, 24.63], [9.88, 7.055, 21.008], [3.79, 5.612, 22.87], [4.906, 0.357, 23.156], [7.332, 3.904, 20.384], [4.226, 5.908, 18.56], [7.572, 9.1, 24.259], [3.791, 2.109, 22.868], [6.905, 7.556, 16.878], [9.042, 5.604, 22.87], [6.318, 2.101, 22.672], [8.716, 0.351, 24.681], [10.373, 1.388, 20.163], [8.124, 5.739, 20.795], [2.323, 9.105, 24.263], [3.832, 5.636, 20.462], [3.467, 3.859, 24.682], [2.294, 7.158, 20.101], [7.193, 6.96, 19.674], [8.716, 3.849, 24.68], [4.906, 3.86, 23.156], [8.721, 7.353, 24.687], [7.568, 2.1, 24.256], [5.852, 8.796, 15.814], [8.896, 5.208, 16.53], [5.386, 10.438, 16.99], [2.321, 2.107, 24.258], [0.433, 5.848, 15.922], [1.025, 3.858, 24.632], [9.043, 9.1, 22.869], [0.608, 5.734, 20.058], [1.734, 9.172, 17.702], [10.16, 7.352, 23.161], [10.156, 3.852, 23.157], [1.072, 9.096, 22.679], [7.571, 5.602, 24.259], [3.999, 8.951, 18.827], [2.811, 7.393, 17.949], [3.472, 7.36, 24.689], [5.811, 2.347, 19.87], [4.668, 3.794, 20.952], [1.712, 1.363, 17.912], [4.634, 0.193, 21.064], [6.319, 9.099, 22.675], [6.279, 7.353, 24.632], [3.465, 0.117, 17.643], [6.17, 3.007, 18.055], [6.275, 3.856, 24.63], [2.32, 5.608, 24.262], [3.967, 7.708, 16.308], [1.068, 2.101, 22.674], [9.26, 9.984, 17.976], [3.397, 9.085, 20.735], [6.319, 5.603, 22.674], [7.265, 9.953, 15.022], [1.069, 5.601, 22.676], [10.109, 4.028, 21.055], [1.877, 10.243, 20.238], [3.467, 0.359, 24.68], [9.04, 2.1, 22.866], [0.154, 5.969, 13.9], [1.029, 7.352, 24.637], [1.025, 0.357, 24.631], [9.289, 5.338, 19.162], [4.216, 6.281, 14.761], [4.66, 7.406, 21.11], [10.157, 0.352, 23.157], [8.015, 2.816, 15.597], [7.526, 1.327, 19.684], [6.398, 5.242, 17.54], [2.372, 2.146, 20.556], [2.19, 4.468, 20.183], [10.352, 0.521, 12.386], [5.51, 2.819, 14.476], [1.074, 6.206, 17.995], [10.274, 7.666, 16.05], [8.959, 7.639, 17.875], [6.68, 9.966, 12.683], [8.123, 4.563, 12.317], [1.029, 9.365, 15.364], [1.441, 3.837, 13.136], [5.354, 4.944, 15.513], [2.993, 0.18, 15.614], [7.525, 1.018, 17.017], [4.102, 1.591, 18.936], [6.59, 9.127, 20.423], [2.27, 2.99, 16.378], [3.854, 8.01, 11.662], [5.442, 7.811, 14.127], [7.762, 1.033, 9.625], [9.801, 3.075, 12.841]]}, "structure_after_r2SCAN": {"cell_angstrom": [10.5, 10.5, 30.0], "elements": "Si O O Si O O Si O O O O O O O O O O O Si Si O Si O O O O Si Si O O Si O O Si Si O Si O Si Si O O O O Si Si O O O O O O O Si Si O O O Si Si Si O O Si O O O Si O O O Si O Hf Hf O Hf O O O Hf O O Hf O O O O O O Hf Hf Hf O O O O Hf O Hf Hf O O Hf Hf O O Hf O Hf Hf O Hf O Hf O Hf O O O O O Hf O O Hf O O O Hf O O O O O O O O O O O Hf O Hf O O La La O O Na O O La La Na Na La O O La O Na Na O O Na O", "tags": "110110010111001001101111011001000100010100000111100100100011011010001010111222122112212221121211222211121221122221121111221122121121211221221112111111111111111111111111", "positions_angstrom": [[4.18, 8.238, 10.041], [3.782, 6.259, 10.06], [6.627, 9.704, 5.455], [9.497, 1.768, 11.89], [9.9, 2.125, 10.316], [6.718, 4.893, 7.648], [4.509, 2.993, 8.362], [5.938, 2.778, 9.078], [7.6, 8.615, 7.746], [3.134, 2.177, 14.029], [0.594, 3.551, 15.497], [7.543, 9.384, 10.354], [5.556, 5.339, 5.311], [1.045, 4.351, 5.972], [5.658, 7.807, 9.499], [8.348, 3.036, 8.312], [1.243, 9.675, 5.586], [7.407, 4.522, 10.302], [3.312, 6.452, 11.621], [0.204, 8.68, 6.362], [9.776, 2.438, 17.528], [1.041, 9.858, 12.125], [4.981, 0.433, 13.383], [0.276, 7.27, 9.779], [4.457, 6.346, 7.431], [2.347, 10.303, 12.986], [9.595, 3.356, 16.154], [7.862, 9.688, 6.531], [9.864, 2.401, 6.275], [10.046, 4.807, 9.724], [4.021, 10.445, 8.471], [7.293, 3.114, 5.863], [2.915, 6.08, 5.338], [0.362, 3.385, 9.815], [3.371, 5.82, 8.494], [4.822, 3.277, 6.782], [7.117, 3.914, 8.892], [1.199, 9.61, 10.524], [1.555, 5.878, 6.228], [9.54, 6.28, 10.118], [3.652, 4.265, 8.911], [3.831, 10.454, 5.351], [1.917, 5.953, 7.809], [3.85, 1.557, 8.561], [6.113, 4.17, 6.31], [3.48, 0.582, 13.948], [8.208, 6.925, 9.518], [1.712, 6.38, 11.688], [4.26, 9.891, 9.954], [1.891, 1.73, 6.204], [5.171, 9.845, 7.49], [1.575, 3.483, 10.854], [8.015, 0.734, 7.02], [0.844, 2.901, 6.708], [0.41, 6.841, 12.552], [9.223, 9.119, 5.853], [2.683, 10.059, 7.636], [0.941, 3.118, 8.322], [1.148, 8.515, 9.301], [7.245, 8.219, 9.296], [2.395, 0.167, 6.149], [3.826, 5.52, 12.817], [0.542, 8.441, 12.844], [8.362, 2.306, 6.841], [2.738, 8.094, 9.13], [4.749, 7.971, 5.432], [0.517, 7.113, 5.97], [4.431, 6.442, 5.817], [9.533, 6.416, 11.785], [0.293, 8.938, 7.969], [7.95, 1.336, 11.974], [5.069, 9.499, 5.89], [2.714, 5.961, 15.746], [9.427, 2.483, 19.533], [0.911, -0.27, 18.529], [4.185, 8.645, 22.672], [5.303, 6.896, 22.96], [6.668, -0.106, 24.433], [10.196, 6.609, 20.792], [4.184, 5.15, 22.672], [5.3, -0.105, 22.958], [7.773, 3.401, 20.408], [4.568, 5.544, 18.301], [7.966, 8.639, 24.061], [4.185, 1.647, 22.67], [7.409, 7.276, 16.743], [9.436, 5.142, 22.672], [6.712, 1.639, 22.474], [9.11, -0.111, 24.483], [10.789, 1.068, 19.904], [8.439, 5.269, 20.666], [2.718, 8.644, 24.065], [4.208, 5.222, 20.198], [3.861, 3.397, 24.484], [2.658, 6.713, 19.914], [7.5, 6.423, 19.469], [9.11, 3.388, 24.482], [5.3, 3.398, 22.958], [9.115, 6.891, 24.489], [7.963, 1.639, 24.059], [6.36, 8.516, 15.702], [9.237, 4.94, 16.442], [5.834, 10.114, 16.853], [2.715, 1.646, 24.06], [0.674, 5.72, 15.86], [1.419, 3.396, 24.434], [9.437, 8.639, 22.672], [0.969, 5.271, 19.908], [2.111, 8.806, 17.478], [10.554, 6.891, 22.964], [10.55, 3.391, 22.959], [1.466, 8.634, 22.481], [7.965, 5.14, 24.061], [4.327, 8.552, 18.69], [3.134, 7.0, 17.681], [3.867, 6.898, 24.491], [6.253, 1.989, 19.676], [5.055, 3.397, 20.751], [2.19, 1.005, 17.809], [4.932, -0.286, 20.895], [6.714, 8.637, 22.477], [6.673, 6.891, 24.434], [3.912, -0.284, 17.47], [6.6, 2.8, 17.929], [6.669, 3.394, 24.432], [2.715, 5.146, 24.064], [4.506, 7.627, 16.228], [1.462, 1.639, 22.476], [9.642, 9.691, 17.776], [3.665, 8.624, 20.575], [6.713, 5.141, 22.476], [7.621, 9.786, 14.824], [1.463, 5.14, 22.478], [10.599, 3.554, 20.898], [2.167, 9.802, 20.069], [3.861, -0.103, 24.483], [9.435, 1.638, 22.668], [0.533, 5.868, 13.82], [1.424, 6.89, 24.439], [1.419, -0.104, 24.434], [9.611, 4.737, 19.068], [4.489, 6.263, 14.641], [5.021, 6.961, 20.915], [10.551, -0.11, 22.959], [8.372, 2.634, 15.41], [7.948, 0.988, 19.359], [6.745, 4.97, 17.219], [2.786, 1.726, 20.338], [2.581, 4.043, 19.872], [10.405, 0.465, 12.368], [5.56, 2.724, 13.981], [1.218, 5.95, 17.92], [10.419, 7.459, 15.971], [9.349, 7.366, 17.957], [6.86, 9.864, 12.59], [8.198, 4.502, 12.312], [1.282, 9.098, 15.26], [1.593, 3.664, 13.041], [5.559, 4.8, 15.213], [3.32, -0.032, 15.457], [7.938, 0.781, 16.796], [4.576, 1.175, 18.758], [6.67, 8.546, 20.136], [2.475, 2.515, 16.242], [3.893, 7.985, 11.661], [5.812, 7.641, 13.966], [7.781, 1.057, 9.617], [9.907, 3.046, 12.764]]}, "run_times": ["melt and quench of 2 cells with the learned potential PET-MAD, 64 runs (168 atoms): 3,001 to 10,819 s each on 4 vCPUs (AMD EPYC, Intel Xeon).", "r²SCAN relaxation, 126 runs (168 atoms): 140 to 1,086 s each on 16 vCPUs (AMD EPYC, Intel Xeon).", "HSE06 single point, 4 runs (168 atoms): 629 to 934 s each on 16 vCPUs (AMD EPYC, Intel Xeon)."]}